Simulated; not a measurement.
{"material": "amorphous SiO₂/largely crystalline HfO₂ with an oxide layer of 50% Ce and 50% Ti", "family": "dipole layers between amorphous silica and largely crystalline hafnia", "design": {"dopant": "Ti", "codopant": "Ce", "share": 50}, "added_cations_1e14_per_cm2": {"Ce": 3.63, "Ti": 3.63}, "method": "Learned potentials made this structure. NEP89 quenched the two films, and PET-MAD relaxed them, and then, with every mass set to 25 u, melted the middle of the stack at 5000 K, held it at 3200 K for 4.5 ps, cooled it to 1400 K in 9 ps and then to 100 K, and relaxed it. r²SCAN at 500 eV (PAW, Γ point, dipole correction) then relaxed it for up to 12 steps, towards 0.12 eV/Å. Atoms tagged 0 stayed where the potentials put them, and those tagged 2 moved as one body. The undoped stacks' and crystalline oxides' values were calculated beforehand in the DFT code, with the same PAW files. A threshold shift is the vacuum step of a blank, which is the same stack with a layer of HfO₂, less this stack's.", "check_against_measurements": "This method missed its check: for six elements, differences between mean shifts were 0.32 V off, where 0.25 was allowed and predicting no change gives 0.44. That supports a large change's direction, and not its size. The other quantities are unchecked. No measured shift was compared for Ce. Measured with Ti alone, in other stacks: about +0.25 V for 1 nm of its oxide (Maeng et al., Applied Physics Letters 96, 082905, 2010).", "limits": "There is no silicon channel, gate metal or fixed charge, and the layer was put at the interface by hand. The potentials have no explicit long-range electrostatics. PET-MAD's energies favour large dipoles more than r²SCAN's do, so it probably exaggerates differences between layers. The slab's free faces can set its gap. The melt's height is fixed by an assumed volume for each oxide, which the added thickness mostly repeats.", "note": "This is one small glass. Its step scatters from glass to glass by 0.6 to 1.2 V, depending on the layer, so only the mean of many is a prediction. A state's shares are as the DFT code divides it among the atoms, and another division would give other shares.", "zero_of_the_shifts": "The blank only adds HfO₂ to HfO₂, which should shift nothing, yet its vacuum step lies 0.26 ± 0.05 V from that of the stack with no layer, for an unknown cause. So the zero of these shifts is unsure by about that much, and those from the blank were mostly more negative than the measured ones.", "threshold_shift_of_all_cells_V": {"mean": -0.348, "standard_error": 0.055, "cells": 124, "mean_from_the_stack_with_no_layer": -0.085}, "r2SCAN": {"vacuum_step_hafnia_less_silica_eV": -0.326, "slab_gap_eV": 0.742, "highest_filled_state_shares": {"O": 0.96, "Si": 0.0, "Hf": 0.04, "Ce": 0.0, "Ti": 0.0}, "lowest_empty_state_shares": {"O": 0.03, "Si": 0.0, "Hf": 0.0, "Ce": 0.96, "Ti": 0.0}, "threshold_shift_V": -0.59, "largest_force_left_eV_per_angstrom": 0.369, "dopants": {"Ce": {"effective_coordination_number": 4.95, "oxygen_bond_angstrom": 2.228, "share_of_its_oxygens_on_Si": 0.55, "share_of_its_oxygens_on_Hf": 0.36}, "Ti": {"effective_coordination_number": 4.68, "oxygen_bond_angstrom": 1.894, "share_of_its_oxygens_on_Si": 0.47, "share_of_its_oxygens_on_Hf": 0.37}}, "Si_O_Si_bridges": 41, "oxygens_on_one_Si": 15, "O_O_bonds": 0}, "structure_from_the_learned_potentials": {"cell_angstrom": [10.5, 10.5, 30.0], "elements": "O O O O O O O O O O Si O O Si O Si O Si Si Si O O Si O Si Si O O O O O O O O O Si Si Si Si O O O O Si Si Si Si O O O O O O Si O Si Si Si O Si Si O O O Si O O O O O O O O O Hf O O Hf O O O O Hf Hf O Hf Hf O O O O O O O Hf Hf Hf O O O Hf O O O O Hf O O O O O Hf Hf O O O O Hf O O O Hf Hf O O Hf Hf O O O Hf O Hf O O Hf Hf O Hf O Hf O O O O Ce O O O O Ti O O Ti Ti Ce O O O O O O Ce O Ce O O Ti", "tags": "111111010110011001101100110001111110100000001100101011010100010101000000212212122222111121121111122112211112221212222211212122112222211111212211111111111111111111111111", "positions_angstrom": [[2.624, 7.414, 14.18], [10.202, 5.77, 13.895], [4.768, 10.184, 13.188], [1.138, 0.805, 10.484], [10.154, 3.801, 10.684], [9.24, 8.062, 13.612], [4.453, 9.65, 7.163], [6.637, 1.601, 13.862], [8.537, 1.467, 6.715], [0.974, 10.169, 13.416], [3.272, 5.971, 14.264], [7.376, 3.233, 5.402], [0.946, 4.693, 7.404], [7.021, 8.458, 16.639], [5.834, 0.039, 10.93], [6.876, 3.673, 9.325], [5.668, 2.308, 6.927], [5.641, 9.395, 12.053], [0.778, 2.507, 10.854], [7.638, 4.477, 6.443], [7.622, 4.615, 10.378], [6.91, 2.136, 9.856], [7.037, 1.801, 6.187], [3.736, 7.984, 9.222], [9.022, 6.512, 13.081], [10.463, 10.315, 9.93], [4.227, 7.091, 6.816], [0.634, 2.072, 6.995], [2.06, 8.692, 7.297], [4.048, 2.301, 13.375], [3.001, 4.904, 13.047], [4.071, 5.738, 10.637], [9.702, 9.911, 11.304], [2.013, 2.96, 11.89], [0.565, 3.36, 14.504], [10.15, 5.696, 7.427], [10.254, 0.313, 12.571], [1.544, 3.213, 7.733], [5.978, 0.838, 9.574], [6.539, 0.26, 5.81], [0.088, 8.867, 9.129], [5.784, 6.479, 8.792], [7.687, 3.846, 7.941], [4.573, 2.698, 8.053], [8.169, 9.27, 13.858], [4.774, 7.037, 10.019], [0.469, 8.68, 7.547], [9.09, 5.178, 6.302], [4.89, 5.989, 14.489], [5.279, 3.87, 8.967], [5.257, 8.006, 11.271], [10.352, 9.984, 6.771], [7.059, 6.899, 16.242], [5.066, 1.141, 13.961], [9.738, 0.863, 8.902], [6.203, 5.181, 13.88], [5.798, 6.813, 7.185], [9.223, 5.061, 10.374], [4.536, 1.378, 9.009], [9.944, 0.983, 7.301], [3.575, 8.362, 7.633], [10.246, 1.88, 12.188], [6.461, 5.6, 6.356], [0.41, 6.684, 16.384], [6.073, 9.755, 7.026], [7.746, 9.372, 15.432], [9.519, 5.755, 8.92], [6.605, 8.215, 6.874], [3.15, 3.108, 7.392], [6.627, 10.364, 8.442], [1.504, 2.949, 9.32], [10.481, 7.232, 7.03], [4.555, 1.298, 22.781], [10.046, 5.343, 20.992], [1.053, 8.019, 24.171], [1.05, 9.273, 22.587], [6.493, 7.954, 20.17], [6.302, 5.434, 23.07], [10.316, 9.102, 16.702], [1.055, 6.547, 22.783], [6.301, 4.059, 24.54], [8.049, 9.275, 22.588], [9.802, 5.436, 23.07], [4.555, 2.767, 24.172], [0.437, 2.324, 20.351], [1.097, 4.094, 20.031], [1.25, 2.057, 17.032], [8.351, 3.775, 19.62], [8.052, 6.55, 22.78], [8.95, 0.176, 13.622], [2.822, 0.264, 20.91], [1.056, 4.021, 22.591], [5.549, 9.051, 16.779], [6.185, 10.455, 20.957], [1.315, 7.348, 20.656], [0.874, 0.422, 20.144], [10.132, 7.59, 18.165], [2.804, 1.62, 24.598], [2.802, 4.06, 24.549], [0.186, 0.772, 18.265], [7.183, 2.419, 18.881], [9.798, 1.621, 24.598], [2.805, 6.871, 24.598], [6.255, 5.385, 20.896], [0.922, 6.278, 19.055], [8.189, 5.681, 20.202], [10.149, 1.294, 15.852], [6.302, 9.311, 24.546], [8.053, 1.302, 22.772], [4.553, 6.549, 22.779], [4.404, 9.972, 18.91], [9.8, 0.185, 23.071], [4.469, 4.484, 20.364], [6.301, 6.868, 24.597], [9.803, 6.87, 24.596], [4.559, 9.274, 22.585], [4.55, 4.022, 22.589], [2.802, 0.185, 23.07], [3.153, 7.849, 20.581], [5.632, 2.754, 20.224], [1.052, 1.297, 22.787], [4.811, 8.878, 20.523], [4.554, 8.019, 24.17], [9.704, 10.377, 21.017], [2.803, 9.312, 24.539], [8.053, 2.769, 24.166], [4.108, 1.426, 19.74], [5.328, 1.732, 17.977], [8.053, 4.027, 22.585], [6.307, 1.618, 24.595], [8.052, 8.019, 24.171], [9.801, 4.062, 24.542], [6.305, 0.182, 23.07], [2.619, 5.4, 20.94], [2.997, 3.026, 20.243], [9.068, 0.188, 17.269], [7.957, 9.389, 20.359], [2.854, 1.378, 18.08], [1.053, 2.77, 24.175], [0.987, 3.718, 17.961], [2.804, 5.432, 23.075], [9.798, 9.312, 24.543], [8.604, 6.062, 18.199], [2.777, 9.714, 16.315], [6.648, 4.126, 17.7], [1.264, 8.823, 15.084], [2.706, 2.513, 15.647], [6.998, 8.995, 12.823], [7.823, 1.779, 16.768], [5.736, 4.374, 12.565], [2.26, 3.292, 14.016], [0.822, 8.876, 19.378], [9.192, 4.393, 16.045], [4.277, 10.39, 17.027], [0.334, 5.153, 15.471], [4.605, 3.383, 16.747], [6.668, 4.236, 15.137], [9.161, 7.676, 20.126], [8.066, 8.819, 17.878], [8.058, 0.574, 19.069], [2.42, 5.01, 15.327], [4.159, 4.553, 18.346], [8.459, 2.382, 14.809], [7.515, 6.076, 13.492], [4.054, 3.785, 11.436], [9.283, 6.235, 11.512], [4.795, 0.995, 15.565], [7.699, 5.237, 16.779]]}, "structure_after_r2SCAN": {"cell_angstrom": [10.5, 10.5, 30.0], "elements": "O O O O O O O O O O Si O O Si O Si O Si Si Si O O Si O Si Si O O O O O O O O O Si Si Si Si O O O O Si Si Si Si O O O O O O Si O Si Si Si O Si Si O O O Si O O O O O O O O O Hf O O Hf O O O O Hf Hf O Hf Hf O O O O O O O Hf Hf Hf O O O Hf O O O O Hf O O O O O Hf Hf O O O O Hf O O O Hf Hf O O Hf Hf O O O Hf O Hf O O Hf Hf O Hf O Hf O O O O Ce O O O O Ti O O Ti Ti Ce O O O O O O Ce O Ce O O Ti", "tags": "111111010110011001101100110001111110100000001100101011010100010101000000212212122222111121121111122112211112221212222211212122112222211111212211111111111111111111111111", "positions_angstrom": [[2.508, 7.052, 14.356], [9.688, 5.491, 14.073], [4.551, 10.062, 13.04], [1.116, 0.749, 10.449], [10.045, 3.648, 10.594], [9.122, 7.919, 13.534], [4.453, 9.65, 7.163], [6.435, 1.406, 13.744], [8.537, 1.467, 6.715], [0.816, 9.95, 13.355], [3.26, 5.659, 14.252], [7.376, 3.233, 5.402], [0.946, 4.693, 7.404], [6.778, 8.152, 16.439], [5.796, -0.025, 10.885], [6.876, 3.673, 9.325], [5.668, 2.308, 6.927], [5.523, 9.311, 11.972], [0.671, 2.398, 10.814], [7.638, 4.477, 6.443], [7.614, 4.633, 10.364], [6.91, 2.132, 9.855], [7.037, 1.801, 6.187], [3.736, 7.984, 9.222], [8.864, 6.368, 13.016], [10.423, 10.283, 9.913], [4.227, 7.091, 6.816], [0.634, 2.072, 6.995], [2.06, 8.692, 7.297], [3.909, 2.208, 13.303], [2.815, 4.792, 12.936], [3.92, 5.689, 10.512], [9.601, 9.85, 11.23], [1.867, 2.841, 11.872], [0.403, 3.291, 14.382], [10.15, 5.696, 7.427], [10.132, 0.172, 12.548], [1.544, 3.213, 7.733], [5.978, 0.838, 9.574], [6.539, 0.26, 5.81], [0.088, 8.867, 9.129], [5.784, 6.479, 8.792], [7.687, 3.846, 7.941], [4.573, 2.698, 8.053], [8.04, 9.115, 13.783], [4.72, 6.974, 9.984], [0.469, 8.68, 7.547], [9.09, 5.178, 6.302], [4.88, 5.763, 14.275], [5.279, 3.87, 8.967], [5.185, 7.898, 11.248], [10.352, 9.984, 6.771], [6.895, 6.63, 15.947], [4.859, 0.981, 13.852], [9.738, 0.863, 8.902], [6.164, 5.056, 13.553], [5.798, 6.813, 7.185], [9.225, 5.004, 10.344], [4.536, 1.378, 9.009], [9.944, 0.983, 7.301], [3.575, 8.362, 7.633], [10.146, 1.743, 12.16], [6.461, 5.6, 6.356], [0.353, 6.34, 16.312], [6.073, 9.755, 7.026], [7.569, 9.181, 15.346], [9.519, 5.755, 8.92], [6.605, 8.215, 6.874], [3.15, 3.108, 7.392], [6.627, 10.364, 8.442], [1.504, 2.949, 9.32], [10.481, 7.232, 7.03], [4.163, 0.784, 22.558], [9.64, 4.875, 20.768], [0.66, 7.506, 23.948], [0.658, 8.76, 22.365], [6.142, 7.503, 19.93], [5.909, 4.921, 22.848], [9.992, 8.71, 16.502], [0.663, 6.034, 22.56], [5.909, 3.546, 24.318], [7.656, 8.762, 22.365], [9.41, 4.923, 22.848], [4.162, 2.254, 23.95], [0.051, 1.892, 20.042], [0.744, 3.66, 19.824], [0.984, 1.592, 16.856], [7.894, 3.526, 19.255], [7.66, 6.037, 22.558], [8.794, 0.025, 13.536], [2.465, -0.211, 20.692], [0.663, 3.508, 22.368], [5.291, 8.724, 16.526], [5.744, 10.025, 20.686], [0.94, 6.881, 20.502], [0.513, -0.026, 19.994], [9.831, 7.2, 17.991], [2.412, 1.106, 24.376], [2.41, 3.547, 24.326], [-0.025, 0.28, 18.059], [6.852, 2.058, 18.565], [9.405, 1.108, 24.375], [2.412, 6.358, 24.376], [5.873, 4.963, 20.697], [0.52, 5.828, 18.893], [7.792, 5.369, 20.017], [9.886, 1.005, 15.692], [5.91, 8.798, 24.323], [7.66, 0.789, 22.549], [4.16, 6.036, 22.556], [3.978, 9.492, 18.689], [9.408, -0.328, 22.849], [4.112, 4.034, 20.221], [5.909, 6.355, 24.375], [9.41, 6.357, 24.374], [4.166, 8.761, 22.363], [4.157, 3.509, 22.367], [2.41, -0.328, 22.848], [2.789, 7.342, 20.368], [5.323, 2.369, 19.974], [0.659, 0.784, 22.565], [4.428, 8.383, 20.295], [4.162, 7.506, 23.948], [9.316, 9.932, 20.797], [2.41, 8.799, 24.317], [7.66, 2.256, 23.944], [3.867, 0.957, 19.632], [5.078, 1.155, 17.838], [7.66, 3.514, 22.362], [5.915, 1.105, 24.372], [7.659, 7.506, 23.949], [9.408, 3.549, 24.319], [5.912, -0.331, 22.847], [2.216, 4.918, 20.744], [2.682, 2.536, 20.046], [8.779, -0.153, 17.084], [7.584, 8.99, 20.104], [2.725, 1.144, 17.828], [0.66, 2.257, 23.952], [0.801, 3.329, 17.676], [2.411, 4.919, 22.852], [9.405, 8.799, 24.32], [8.201, 5.787, 18.002], [2.445, 9.548, 16.17], [6.184, 3.709, 17.195], [1.048, 8.499, 14.998], [2.321, 2.005, 15.382], [6.859, 8.922, 12.767], [7.568, 1.459, 16.57], [5.604, 4.195, 12.297], [2.121, 3.093, 13.887], [0.481, 8.432, 19.209], [8.978, 3.989, 16.184], [4.053, 10.073, 16.885], [0.01, 4.748, 15.557], [4.003, 2.938, 16.727], [6.924, 4.143, 14.655], [8.815, 7.296, 19.954], [7.737, 8.505, 17.748], [7.78, 0.26, 18.865], [2.686, 4.513, 15.316], [3.817, 4.263, 18.238], [8.253, 2.17, 14.654], [7.265, 6.117, 13.027], [3.834, 3.737, 11.28], [9.436, 6.106, 11.522], [4.56, 0.769, 15.43], [7.369, 4.908, 16.582]]}, "run_times": ["melt and quench of 2 cells with the learned potential PET-MAD, 64 runs (168 atoms): 2,435 to 5,540 s each on 4 vCPUs (AMD EPYC, Intel Xeon).", "r²SCAN relaxation, 128 runs (168 atoms): 388 to 6,854 s each on 16 vCPUs (AMD EPYC, Intel Xeon).", "HSE06 single point, 3 runs (168 atoms): 588 to 840 s each on 16 vCPUs (AMD EPYC)."]}